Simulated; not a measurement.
{"subject": "Diffusion of one Ge adatom on Zr(0001)", "series": ["Adatoms on Zr(0001), in which the adatom changes", "Ge adatoms on metals' close-packed faces, in which the substrate's metal changes"], "substrate": "The cell has Zr₆₄ and one adatom, in 12.74 × 12.74 Å at 60°, and is 22.8 Å high. It was cut from the hcp crystal (a = 3.185 Å in PBEsol, and r²SCAN+rVV10's c/a of 1.589), with close-packed rows along x, and its lowest 32 atoms are held. The clean slab was relaxed in each semilocal method, also from one random shake, which found nothing lower by over 0.02 eV. No other reconstruction was tried, whatever the real face does.", "method": {"PBEsol": "Plane-wave PAW in the DFT code, with a cutoff of 420 eV (the middle of a smooth one), 3 × 3 k-points centred on Γ, Gaussian smearing of 0.15 eV extrapolated to zero, and a dipole correction. Sites and saddles were run without spin, unless a test of each found a lower magnetic state. Each site and saddle is converged to 0.03 eV/Å on DFT's own forces, and each saddle's DFT curvature along its path is negative or nearly zero, unless a doubt says otherwise. Forces had an SCF tolerance of 1e-6 eV an atom, which is looser than the default. Each energy had the default, and the program's search for lower electronic states. In a magnetic slab that search keeps the order of the slab's moments.", "r²SCAN+rVV10": "Converged in the same way at its own lattice constant (+1.5%), with a cutoff of 450 eV. PBEsol's points didn't give its barriers, so it had a search of its own, from those paths.", "RPBE": "Converged in the same way at its own lattice constant (+2.4%), with a cutoff of 420 eV. PBEsol's points didn't give its barriers, so it had a search of its own, from those paths.", "search": "The learned potential PET-MAD-S v1.6.0 and then PET-OMAD-S v1.0.0, corrected to this case's 19 PBEsol points, proposed the structures. From 6 unlike places it found 2 sites and traced 3 paths between sites, and 6 exchanges with one surface atom, of which DFT followed the lowest if it came within about 0.6 eV of the hops. Every energy here is DFT's, but which sites a saddle joins, and the stability of each point in other directions, rest on that corrected potential. An exchange that DFT didn't follow can still end far below the adatom's lowest site.", "left_out": "The energies have no zero-point or thermal part, and no spin–orbit coupling. The cell is neutral, and the surface has no defects but those named."}, "known_errors": ["Against 87 measured barriers on flat faces, mostly of metals, r²SCAN+rVV10's median error is 26% (0.08 eV), more often too high than too low, which misses our mark of 20%. Between cases that share an adatom or a substrate and differ by over 0.1 eV, it has the right order in 169 of 186 pairs, with a mean error of 47% of the mean difference. The measurements have errors too, and those of different laboratories sometimes differ severalfold. On the 67 that all three have, the median errors are 25% in r²SCAN+rVV10, 26% in PBEsol and 19% in RPBE.", "Against 26 measured adsorption energies of metal atoms, nearly all on metals, r²SCAN+rVV10's median error is 26% (0.53 eV; always guessing the measured median gives 15%), and it binds too strongly in 21. That misses our mark of 10%.", "A harder search from other starts, begun on another potential, was made for 24 random cases of this sort. It changed none of 31 barriers by over 0.03 eV, and 2 more had a value in only one of the searches. Rearranged structures are only met by chance, and it met one over 0.1 eV below the usual search's lowest in 1 of those cases. In one its lowest site was 1.6 eV (20%) higher.", "In 15 random cases on flat metals, two more layers with a finer k-mesh and more vacuum changed barriers by a mean of 0.01 eV (2% of their mean size) and at most 0.03 eV, and adsorption energies by a mean of 0.04 eV (1% or less of their mean size) and at most 0.14 eV. In 1 case the larger cell gave no barrier. In one more the two cells' lowest sites were unlike structures, 2.8 eV apart.", "In 11 random cases on flat metals, a wider cell changed barriers by a mean of 0.01 eV (3% of their mean size) and at most 0.07 eV, and adsorption energies by a mean of 0.04 eV (1% of their mean size) and at most 0.11 eV. In one more the two cells' lowest sites were unlike structures, 1.1 eV apart."], "meanings": "An adsorption energy is from the clean slab and the free atom, and is negative where the atom binds. A barrier for hopping is the highest saddle on the lowest route that was found from the adatom's lowest site to a copy of it, less that site's energy. A structure counts as rearranged, and not as a site, if an atom of the slab has left its place, or if the adatom lies over 2 Å below where it would touch the slab from above (by covalent radii).", "doubts": ["Some of these results are doubtful; see the notes after them."], "energies_eV": {"barrier for hopping, in the easiest direction": {"PBEsol": 0.131, "r²SCAN+rVV10": 0.114, "RPBE": 0.098}, "adsorption energy": {"PBEsol": -4.998, "r²SCAN+rVV10": -4.859, "RPBE": -4.12}}, "agreement_between_methods": ["The barrier for hopping spans 0.033 eV among these 3 methods, or 29% of their mean size.", "The adsorption energy spans 0.878 eV among these 3 methods, or 19% of their mean size.", "They agree on the sign of each energy that more than one of them gives."], "rates_per_second": {"about": "At 25, 100, 250 and 400 °C, for crossing one copy of that saddle from the site that its barrier counts from, by transition-state theory with no tunnelling or recrossing. Every method takes PBEsol's prefactors, which treat the adatom alone, on a held slab, as a quantum harmonic oscillator. The prefactors haven't been checked against measurements, and an error of 0.1 eV in a barrier changes a rate 49-fold at 25 °C and 5.6-fold at 400 °C.", "hopping, in the easiest direction": {"prefactor": "3.5e12, 3.5e12, 3.5e12, 3.4e12 (from vibrations of 2.7, 4.3 and 4.8 THz at the site, and 3.6 and 4.7 THz across the saddle)", "note": "The barrier is under 3 kT from 250 °C in PBEsol, r²SCAN+rVV10 and RPBE. The motion is then no longer by separate hops, and the rate is only a scale.", "PBEsol": "2.1e10, 5.9e10, 1.9e11, 3.6e11", "r²SCAN+rVV10": "4.1e10, 1.0e11, 2.8e11, 4.8e11", "RPBE": "7.7e10, 1.6e11, 3.9e11, 6.4e11", "fastest_over_slowest": "3.6, 2.8, 2.1, 1.8"}}, "routes_in_PBEsol": {"barrier for hopping, in the easiest direction": "Routes of this height span the whole plane. On the corrected potential one of them has 3 moves, of 1.6, 1.0 and 1.0 Å, and advances by (1.6, -2.8) Å."}, "sites_and_saddles_in_PBEsol": {"lowest site": {"place": "a bridge", "nearest_neighbours_A": "2 Zr at 2.63, 1 Zr at 2.87, 1 Zr at 2.93", "height_over_the_clean_slab's_outermost_atom_A": 1.61, "most_displaced_atom_of_the_slab": "Zr, by 0.38 Å", "adatom's_Hirshfeld_moment_muB": 0.0, "change_in_the_work_function_eV": 0.05, "atoms_around_the_adatom_A": "Ge 0.00 0.00 0.00; Zr -0.90 -1.66 -1.83; Zr 0.99 1.62 -1.83; Zr -2.14 1.24 -1.46; Zr 2.21 -1.28 -1.43; Zr 0.76 -0.43 -4.05"}, "saddle of the hop": {"energy_over_the_lowest_site_eV": 0.131, "place": "0.4 Å from a bridge", "nearest_neighbours_A": "1 Zr at 2.65, 1 Zr at 2.66, 1 Zr at 2.80", "height_over_the_clean_slab's_outermost_atom_A": 1.86, "most_displaced_atom_of_the_slab": "Zr, by 0.23 Å", "adatom's_Hirshfeld_moment_muB": 0.0, "change_in_the_work_function_eV": 0.1, "adatom's_rough_share_of_the_motion_along_the_path": 0.53, "atoms_around_the_adatom_A": "Ge 0.00 0.00 0.00; Zr -1.17 -1.23 -2.03; Zr 0.54 1.71 -1.96; Zr 1.95 -1.06 -1.72; Zr -2.59 1.54 -1.70; Zr 0.43 -3.95 -1.80; Zr 0.50 -0.21 -4.36"}, "other site 1": {"energy_over_the_lowest_site_eV": 0.078, "place": "an hcp hollow (above an atom of the second layer)", "nearest_neighbours_A": "2 Zr at 2.69, 1 Zr at 2.70", "height_over_the_clean_slab's_outermost_atom_A": 1.98, "most_displaced_atom_of_the_slab": "Zr, by 0.10 Å", "adatom's_Hirshfeld_moment_muB": 0.0, "change_in_the_work_function_eV": 0.13, "atoms_around_the_adatom_A": "Ge 0.00 0.00 0.00; Zr 1.57 -0.89 -1.99; Zr -1.57 -0.89 -2.00; Zr 0.00 1.82 -1.99; Zr -0.01 -3.68 -1.89; Zr 3.20 1.86 -1.90; Zr -3.20 1.86 -1.90"}}, "in_the_other_searches": {"r²SCAN+rVV10": {"lowest site": {"place": "an hcp hollow (above an atom of the second layer)", "nearest_neighbours_A": "2 Zr at 2.71, 1 Zr at 2.72", "size_of_the_adatom's_moment_muB": 0.08}, "saddle of the easiest hop": {"place": "0.3 Å from a bridge", "nearest_neighbours_A": "2 Zr at 2.65, 1 Zr at 2.83", "size_of_the_adatom's_moment_muB": 0.08}}, "RPBE": {"lowest site": {"place": "an hcp hollow (above an atom of the second layer)", "nearest_neighbours_A": "3 Zr at 2.75", "size_of_the_adatom's_moment_muB": 0.02}, "saddle of the easiest hop": {"place": "0.4 Å from a bridge", "nearest_neighbours_A": "2 Zr at 2.69, 1 Zr at 2.87", "size_of_the_adatom's_moment_muB": 0.02}}}, "clean_surface": {"work_function_eV": {"PBEsol": 4.28, "r²SCAN+rVV10": 4.06, "RPBE": 4.03}, "top_layer's_d_band_centre_from_the_Fermi_level_eV": {"PBEsol": {"Zr": 1.35}}, "largest_Hirshfeld_moment_of_an_atom_muB": {"PBEsol": 0.0, "r²SCAN+rVV10": 1.06, "RPBE": 0.62}}, "free_atom": {"moment_muB": {"PBEsol": 2.0, "r²SCAN+rVV10": 2.0, "RPBE": 2.0}}, "notes_on_the_results": {"doubts": ["For the lowest site, saddle of the hop and clean slab, the program warned in RPBE that it couldn't confirm the electronic state as the lowest.", "The clean slab is magnetic in r²SCAN+rVV10 (up to 1.06 μB on an atom) and RPBE (up to 0.62 μB on an atom), but not in PBEsol. That magnetism may be an error of the functional, which its values then carry."]}, "run_times": ["r²SCAN+rVV10 relaxation of a bulk metal in the DFT code (2 atoms): 15 s on 8 vCPUs (AMD EPYC).", "r²SCAN+rVV10 relaxation of a clean slab (64 atoms): 4,417 s on 16 vCPUs (AMD EPYC).", "PBEsol relaxation of a bulk metal in the DFT code (2 atoms): 10 s on 8 vCPUs (AMD EPYC).", "PBEsol relaxation of a clean slab, 2 runs (64 atoms): 70 to 541 s each on 16 vCPUs (AMD EPYC).", "search for sites and paths on the learned potential PET-MAD-S v1.6.0 (65 atoms): 218 s on 8 vCPUs (Intel Xeon).", "PBEsol single points that steer the search in the DFT code, 2 runs (65 atoms): 17 to 22 s each on one H100.", "search for sites and paths on the learned potential PET-OMAD-S v1.0.0, corrected to the DFT points so far, 7 runs (65 atoms): 78 to 361 s each on 8 vCPUs (AMD EPYC, Intel Xeon).", "PBEsol points that settle a minimum, and its search for lower states, in the DFT code, 2 runs (65 atoms): 35 to 45 s each on one H100.", "PBEsol points that settle a saddle, and its search for lower states, in the DFT code, 2 runs (65 atoms): 34 to 35 s each on one H100.", "PBEsol single point of a clean slab, with the search for lower states, in the DFT code (64 atoms): 431 s on 16 vCPUs (AMD EPYC).", "PBEsol states of a free atom in the DFT code (1 atoms): 44 s on 8 vCPUs (Intel Xeon).", "PBEsol single points for the adatom's vibrations in the DFT code, 2 runs (65 atoms): 19 to 20 s each on one H100.", "r²SCAN+rVV10 single point of a clean slab, with the search for lower states, in the DFT code (64 atoms): 990 s on 16 vCPUs (AMD EPYC).", "r²SCAN+rVV10 states of a free atom in the DFT code (1 atoms): 199 s on 8 vCPUs (Intel Xeon).", "r²SCAN+rVV10 points that settle a minimum, and its search for lower states, in the DFT code, 2 runs (65 atoms): 60 to 75 s each on one H100.", "r²SCAN+rVV10 points that settle a saddle, and its search for lower states, in the DFT code, 2 runs (65 atoms): 84 to 108 s each on one H100.", "r²SCAN+rVV10 single points that steer the search in the DFT code, 3 runs (65 atoms): 24 to 28 s each on one H100.", "RPBE relaxation of a bulk metal in the DFT code (2 atoms): 9 s on 8 vCPUs (AMD EPYC).", "RPBE relaxation of a clean slab, 2 runs (64 atoms): 153 to 916 s each on 16 vCPUs (Intel Xeon).", "RPBE single point of a clean slab, with the search for lower states, in the DFT code (64 atoms): 1,692 s on 16 vCPUs (Intel Xeon).", "RPBE states of a free atom in the DFT code (1 atoms): 73 s on 8 vCPUs (AMD EPYC 9755).", "RPBE points that settle a minimum, and its search for lower states, in the DFT code, 2 runs (65 atoms): 73 to 83 s each on one H100.", "RPBE points that settle a saddle, and its search for lower states, in the DFT code, 2 runs (65 atoms): 58 to 66 s each on one H100.", "RPBE single points that steer the search in the DFT code, 2 runs (65 atoms): 21 to 33 s each on one H100."]}